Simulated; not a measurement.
{"formula": "KPtO2", "space_group": "Cmcm", "property": "refractive index and optical absorption", "method": {"name": "r²SCAN by independent particles, moved to HSE06's gap, without excitons, local fields, phonons or spin–orbit coupling", "program": "dft", "known_error": "We have no test on magnets, and in our tests on 54 other crystals with direct gaps over 1.2 eV, it missed the refractive index measured below the gap by 3% on average."}, "notes": ["Spin–orbit coupling, which is left out, may change the gap and this spectrum.", "The onsets share the error of HSE06's gap. We have no test on such magnets, and in our tests on 44 magnetic insulators of 3d metals HSE06 missed the measured gap by 0.7 eV on average.", "The remaining notes are on the crystal's structure and ground state.", "r²SCAN can choose the wrong magnetic order, or give one to a crystal that really has none."], "caution": "Some of these results are doubtful; see the notes after them.", "structure": {"cell": {"a": 4.392, "b": 11.633, "c": 6.045}, "sites": [["K", "4c", 0, 0.2027, 0.25], ["Pt", "4c", 0, 0.4971, 0.25], ["O", "8f", 0, 0.3915, 0.5054]], "relaxed_in": "r²SCAN", "starting_structure": "a calculated one from the Alexandria database"}, "values": {"refractive_index_at_long_wavelengths": 2.5, "electronic_permittivity": 7.1, "refractive_index_at_589_nm": 1.76, "refractive_index_at_589_nm_by_polarisation": {"along a": 1.71, "along b": 2.08, "along c": 1.47}, "birefringence_at_long_wavelengths": 2.1, "birefringence_at_589_nm": 0.616, "abbe_number": null, "onset_of_direct_absorption_at_1_per_μm_eV": 1.68, "onset_above_band_gap_eV": 0.01, "onset_of_direct_absorption_at_10_per_μm_eV": 1.69, "direct_absorption_at_589_nm_per_μm": 38, "efficiency_of_an_ideal_solar_cell_0.5_μm_thick_by_direct_absorption_percent": 29.1}, "ground_state": {"method": "r²SCAN", "program": "dft", "energy_above_hull_meV_per_atom": 31, "magnetic_order": "antiferromagnetic"}, "notes_on_the_results": {"notes": ["Every transition is moved up by 1.05 eV, which makes the least direct gap 1.68 eV, as in HSE06. That is also its band gap, to within 0.02 eV.", "The transition across r²SCAN's least direct gap is weak: its Kane energy 2|p|²/m is 0.03 eV, as a mean over polarisations (0.00 along a, 0.00 along b and 0.09 along c). No transition at that point up to 3.0 eV higher has a mean Kane energy of 1 eV. But absorption is strong just above that gap, so the transition across the least direct gap doesn't describe the edge.", "Some polarisation reaches 1 per μm at 1.68 eV, and each has done so by 1.97 eV. But they don't all reach it at once until 5.47 eV. By axis, it is first reached at 1.70 eV along a, 1.68 eV along b and 1.68 eV along c.", "Up to 9 eV, the mean ε₂, smoothed by 0.1 eV, has 5 peaks, of which the lowest in energy and the most prominent are 29 at 1.8 eV, 1.6 at 5.2 eV, 6.5 at 7.2 eV and 4.3 at 8.6 eV.", "Light of 589 nm lies above the direct gap, so the index there is the real part of a complex one, which we haven't tested and which can change fast with the wavelength. The mean index doesn't rise from 656 nm to 486, where it is 2.26 and 1.38, so it has no Abbe number.", "The mean indices, the absorption, its onsets and the efficiency are from n and k averaged over the three principal polarisations, whose permittivities are the eigenvalues of the complex tensor. The electronic permittivity is the mean of those eigenvalues in the static limit, and so needn't be the mean index squared. At 589 nm the three polarisations have indices of 1.49, 1.71 and 2.09, and coefficients 4πk/λ of 110, 0.86 and 2.5 per μm. The calculated state has less symmetry than the space group, so the principal polarisations aren't those that the space group singles out, and this spectrum is that of one domain. The onsets that are given for single polarisations are for linear ones, which needn't be these. Where the polarisations differ much, a real film or powder can be far from their mean, depending on its grains' size and orientation. For the first polarisation, ε₁ is negative, and a flat face would reflect 82% of the light, so the coefficient says how fast light dies away inside the crystal, and not how much of a beam is absorbed. Strong transitions at lower photon energies push at least one polarisation's ε₁ near or below zero there. Local fields and those transitions' lifetimes would move and weaken that resonance, so the values at this wavelength are only rough.", "Sunlight (AM1.5G) offers 23.6 mA/cm² above the band gap of 1.66 eV, of which a film 500 nm thick on a mirror, with no reflection at its front, absorbs 23.1. With only the radiative loss of a perfect absorber with that gap, a film's efficiency would be 29.1%. That is as uncertain as the absorption near the edge.", "The shift exceeds the gap that it corrects, so the strength of the absorption near the edge is uncertain. Where that absorption is strong, the index is uncertain too, even at long wavelengths. In a magnet one shift for all transitions is crude, and those within an ion's own shell, which colour many such crystals, are missing. Its magnetic order, with its orbitals, has less symmetry than the given structure, and so adds to any difference between polarisations. Domains, or warmth, would average that part out. If p, d or f levels of Pt form a band edge, spin–orbit coupling mixes them, which can brighten a weak or forbidden transition, though not one that parity forbids, and can shrink the spread between polarisations.", "The order of its spins splits polarisations that the given structure makes alike, so the spread of the onsets is unsure, and the birefringence may owe something to that order.", "The remaining notes are on the crystal's structure and ground state.", "In its magnetic order, a distortion strains the crystal by up to 0.6%, which is averaged out in the structure that is given.", "Where a spin is spread over several atoms, as here, the gap in r²SCAN was typically about half of HSE06's in our tests."]}, "run_times": {"this_property": ["HSE06 single point with band energies (16 atoms, 36 k-points, bands at 17 k-points, spin-polarised): 51 s on 16 vCPUs (Intel Xeon).", "r²SCAN single point with independent-particle optics (16 atoms, 192 k-points, 159 bands, k·p interpolation between the k-points, spin-polarised): 2.8 min on 16 vCPUs (Intel Xeon).", "r²SCAN single point with independent-particle optics (16 atoms, 192 k-points, 1 k-point for the optics, 43 empty bands, spin-polarised): 73 s on 16 vCPUs (Intel Xeon).", "Together these used 78 vCPU-minutes."]}}